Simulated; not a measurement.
{"formula": "Ba2RhSn", "space_group": "R3m", "property": "Mössbauer parameters", "of": {"nucleus": "119Sn"}, "method": {"name": "r²SCAN+rVV10", "program": "dft", "known_error": "These runs use the DFT code's usual PAW data, as the ground state did."}, "notes": ["The parameters are for atoms at rest. Velocities are for the γ ray of 23.87 keV. The splitting has the sign of eQVzz, for the excited level's tabulated quadrupole moment Q of −132 mb (Stone, IAEA, INDC(NDS)-0833, 2021).", "The hyperfine field rests on the calculated magnetic order, leaves out its orbital and dipolar parts, and isn't given as a value. At Sb in Pd₂MnSb it was 15% too large (Phys. Rev. C 13, OSTI 7362589).", "The isomer shift is against CaSnO₃ or SnO₂, from the density at the nucleus by a straight line that is fitted to the measured shifts of 27 sites. How well it ranks similar crystals hasn't been tested.", "Spin–orbit coupling is left out, which can move the gradients at and beside Sn. In our tests it moved some heavy elements' by next to nothing, and Bi's in Bi₂Se₃ by over half.", "The gradients are those of the magnetic state, whose order, uneven filling of the orbitals or slight distortion can give a site a gradient or an asymmetry that the structure's symmetry forbids.", "The remaining notes are on the crystal's structure and ground state.", "r²SCAN+rVV10 can give a metal moments that are too large, or that the real one lacks, and can choose the wrong order."], "caution": "The crystal's structure or ground state is in some doubt; see the notes after the results.", "values": {"sites": {"Sn": {"isomer_shift_mm_per_s": 1.92, "quadrupole_splitting_mm_per_s": -1.2, "Vzz_1e21_V_per_m2": 14.4, "asymmetry": 0.04, "Vzz_axis": "along c", "contact_hyperfine_field_T": null}}}, "structure": {"cell": {"a": 4.63, "c": 26.32}, "sites": [["Ba", "3a", 0, 0, 0], ["Ba", "3a", 0, 0, 0.1646], ["Rh", "3a", 0, 0, 0.4162], ["Sn", "3a", 0, 0, 0.7489]], "relaxed_in": "r²SCAN+rVV10", "starting_structure": "a calculated one from the Alexandria database"}, "ground_state": {"method": "r²SCAN+rVV10", "program": "dft", "energy_above_hull_meV_per_atom": 111, "magnetic_order": "antiferromagnetic"}, "notes_on_the_results": {"notes": ["At Sn the calculation gives a contact hyperfine field of size 1.7 T.", "The remaining notes are on the crystal's structure and ground state.", "The crystal's relaxation began in space group Cm with 4 atoms in the primitive cell, and ended within 0.03 Å of the higher symmetry of space group R3m.", "Relaxing the crystal in its magnetic order failed or led to another order, so its structure is not its own minimum."]}, "run_times": {"this_property": ["r²SCAN+rVV10 single point with electric field gradients (8 atoms, 1,232 k-points, spin-polarised): 3.3 min on 16 vCPUs (Intel Xeon).", "r²SCAN+rVV10 single point with electric field gradients on a coarser k-mesh as a check (8 atoms, 588 k-points, spin-polarised): 4.0 min on 16 vCPUs (Intel Xeon).", "Together these used 2.0 vCPU-hours."]}}